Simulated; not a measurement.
{"material": "amorphous SiO₂/largely crystalline HfO₂ with an oxide layer of Pm, at 3.6×10¹⁴ cations/cm²", "family": "thinner and thicker dipole layers between amorphous silica and largely crystalline hafnia", "design": {"dopant": "Pm", "codopant": null, "share": 50, "cations": 4}, "added_cations_1e14_per_cm2": {"Pm": 3.63}, "method": "Learned potentials made this structure. NEP89 quenched the two films, and PET-MAD relaxed them, and then, with every mass set to 25 u, melted the middle of the stack at 5000 K, held it at 3200 K for 4.5 ps, cooled it to 1400 K in 9 ps and then to 100 K, and relaxed it. r²SCAN in our DFT code at 500 eV (PAW, Γ point, dipole correction) then relaxed it for up to 12 steps, towards 0.12 eV/Å. Atoms tagged 0 stayed where the potentials put them, and those tagged 2 moved as one body. The undoped stacks' and crystalline oxides' values were calculated beforehand in our DFT code, with the same PAW files. A threshold shift is the vacuum step of a blank, which is the same stack with a layer of HfO₂, less this stack's. The learned potential is poor for open 4f shells, so it melted La in place of Pm, and only the DFT relaxation tells the two apart. There Pm is trivalent, with its 4f electrons held in the core, so their levels are left out of the gap. The blank's layer has as many cations as this one. What HSE06 adds to the blank is taken from a blank with eight. No cell was tested for whether bonds still join the silica to the hafnia.", "check_against_measurements": "At this dose the method failed its check. With La, Al and Y, mean shifts from the blank were 0.165 V off, where predicting no shift gives 0.166, though the three came out in the measured order. From the stack with no layer, which wasn't the check's zero, they were 0.05 V off. The measured values were interpolated or scaled from other doses, and the other elements and quantities are unchecked at this one. No measured shift was compared for Pm.", "limits": "There is no silicon channel, gate metal or fixed charge, and the layer was put at the interface by hand. The potentials have no explicit long-range electrostatics. PET-MAD's energies favour large dipoles more than r²SCAN's do, so it probably exaggerates differences between layers. The slab's free faces can set its gap. The melt's height is fixed by an assumed volume for each oxide, which the added thickness mostly repeats.", "note": "This is one small glass. Its step scatters from glass to glass by 0.6 to 1.2 V, depending on the layer, so only the mean of many is a prediction. A state's shares are as our DFT code divides it among the atoms, and another division would give other shares.", "caution": "Some of these results are doubtful; see the notes after them.", "zero_of_the_shifts": "The blank only adds HfO₂ to HfO₂, which should shift nothing, yet its vacuum step lies 0.21 ± 0.05 V from that of the stack with no layer, for an unknown cause. So the zero of these shifts is unsure by about that much, and those from the blank were mostly more negative than the measured ones.", "threshold_shift_of_all_cells_V": {"mean": -0.421, "standard_error": 0.082, "cells": 128, "mean_from_the_stack_with_no_layer": -0.207}, "r2SCAN": {"vacuum_step_hafnia_less_silica_eV": 0.033, "slab_gap_eV": 3.95, "highest_filled_state_shares": {"O": 0.95, "Si": 0.0, "Hf": 0.04, "Pm": 0.0}, "lowest_empty_state_shares": {"O": 0.66, "Si": 0.33, "Hf": 0.0, "Pm": 0.01}, "threshold_shift_V": -0.991, "largest_force_left_eV_per_angstrom": 0.078, "dopants": {"Pm": {"effective_coordination_number": 5.51, "oxygen_bond_angstrom": 2.35, "share_of_its_oxygens_on_Si": 0.35, "share_of_its_oxygens_on_Hf": 0.85}}, "Si_O_Si_bridges": 43, "oxygens_on_one_Si": 9, "O_O_bonds": 0}, "structure_from_the_learned_potentials": {"cell_angstrom": [10.5, 10.5, 28.0], "elements": "O O O Si O O Si Si O O O O O O Si O O Si Si O O O Si O O Si Si Si Si O O O Si Si O O O O O O O O O Si O Si O O O O O O Si Si Si O Si O Si O Si O O Si O Si Si O O O O O O O Hf O O O Hf O O O Hf O O O O Hf Hf Hf O Hf Hf Hf O Hf Hf O Hf O Hf Hf O O O Hf Hf O O O O O Hf O O O Hf O O O Hf Hf O Hf O Hf Hf O O O O O O O O O Hf O O O O O O O O Pm O O O O Pm Pm O Pm", "tags": "0010101110110011100001100000111101010111100011001100110001111111000011002121222112111212221121211121112122122111121222122221211111122211222212121111111111", "positions_angstrom": [[1.993, 1.491, 8.887], [4.124, 2.274, 7.49], [4.952, 4.091, 14.465], [9.264, 4.665, 5.965], [5.006, 8.501, 10.016], [5.684, 2.677, 5.458], [4.54, 9.974, 9.544], [3.67, 4.66, 10.72], [8.79, 2.515, 9.246], [8.797, 4.752, 7.52], [0.526, 2.033, 12.946], [0.645, 5.789, 9.786], [2.145, 7.383, 7.95], [10.11, 0.345, 8.642], [6.576, 4.046, 11.352], [1.017, 10.091, 12.076], [2.249, 4.445, 11.413], [0.971, 0.713, 7.879], [4.201, 2.12, 5.884], [4.209, 0.537, 5.522], [8.827, 8.846, 5.975], [3.709, 3.6, 9.534], [8.584, 0.827, 8.969], [0.707, 1.694, 6.596], [6.186, 9.282, 5.954], [2.077, 8.446, 6.717], [9.853, 7.606, 6.285], [4.667, 9.713, 6.343], [6.739, 0.833, 11.288], [6.682, 0.022, 12.695], [7.106, 4.86, 12.632], [7.044, 4.451, 9.771], [0.854, 7.152, 8.914], [0.879, 5.302, 11.331], [7.365, 2.613, 7.589], [3.394, 6.106, 13.403], [4.688, 10.034, 7.931], [3.009, 10.062, 10.149], [2.981, 8.219, 11.903], [0.974, 8.355, 10.043], [6.851, 2.444, 11.633], [10.065, 7.369, 7.911], [2.804, 2.816, 5.311], [7.881, 3.848, 8.507], [5.414, 0.586, 10.349], [0.304, 3.555, 13.463], [1.689, 9.894, 7.322], [1.978, 3.761, 7.588], [0.98, 6.62, 12.28], [3.779, 6.232, 10.318], [3.549, 8.567, 6.042], [7.71, 10.076, 7.978], [7.667, 10.393, 14.04], [2.229, 7.13, 13.158], [2.926, 2.761, 8.457], [8.186, 3.61, 5.292], [1.425, 3.113, 6.203], [0.89, 0.052, 14.703], [0.254, 0.488, 13.307], [8.023, 0.356, 10.423], [4.45, 7.479, 11.111], [9.628, 3.825, 14.525], [9.118, 0.376, 13.414], [1.89, 9.27, 11.0], [9.304, 6.249, 5.549], [7.235, 2.443, 5.967], [7.643, 9.903, 6.368], [7.726, 0.898, 5.676], [10.335, 4.341, 12.07], [5.548, 7.152, 12.173], [0.268, 4.088, 5.632], [0.856, 7.983, 5.734], [8.34, 4.783, 22.655], [9.14, 8.278, 19.053], [1.796, 3.031, 22.279], [9.559, 10.318, 16.997], [8.338, 1.284, 22.651], [0.324, 10.032, 20.894], [9.71, 8.281, 21.18], [4.392, 1.291, 19.027], [7.03, 4.675, 18.751], [0.322, 3.033, 20.892], [6.822, 7.836, 16.1], [9.608, 1.267, 19.083], [9.503, 4.851, 18.91], [3.047, 10.038, 20.696], [3.757, 8.264, 18.935], [1.796, 10.032, 22.281], [1.796, 6.53, 22.275], [7.047, 6.531, 22.283], [1.822, 1.328, 18.88], [5.614, 4.851, 17.27], [4.462, 8.283, 21.178], [3.027, 3.003, 18.534], [3.09, 8.284, 22.647], [8.338, 10.104, 18.563], [8.184, 6.43, 18.608], [4.347, 10.43, 16.852], [7.043, 3.031, 22.28], [1.309, 6.939, 17.364], [8.259, 3.058, 18.522], [5.354, 6.048, 13.879], [0.648, 1.282, 22.707], [4.344, 4.712, 19.033], [3.091, 4.781, 22.646], [9.71, 1.282, 21.18], [0.473, 1.239, 17.409], [5.899, 8.285, 22.708], [5.572, 3.03, 20.89], [6.33, 6.866, 17.837], [9.672, 2.821, 17.095], [4.437, 2.919, 16.944], [5.912, 1.18, 17.047], [3.049, 6.533, 20.692], [1.863, 2.708, 16.678], [5.575, 6.533, 20.893], [4.458, 1.281, 21.18], [0.649, 4.784, 22.705], [6.645, 5.716, 15.484], [8.298, 10.032, 20.696], [7.046, 10.032, 22.28], [9.708, 4.782, 21.18], [8.341, 8.282, 22.653], [3.309, 3.161, 15.114], [0.65, 8.279, 22.706], [2.931, 6.375, 18.397], [3.17, 10.165, 18.532], [1.746, 9.953, 17.105], [1.771, 7.99, 14.389], [5.21, 7.845, 14.915], [6.853, 9.604, 17.283], [8.297, 6.532, 20.697], [0.325, 6.531, 20.886], [5.898, 4.782, 22.704], [7.105, 1.315, 18.623], [3.856, 5.73, 16.744], [4.461, 4.781, 21.176], [5.896, 1.281, 22.706], [3.044, 3.027, 20.693], [3.089, 1.283, 22.656], [6.913, 3.126, 16.799], [8.294, 3.035, 20.696], [8.777, 6.921, 16.704], [5.577, 10.033, 20.887], [4.976, 4.279, 11.551], [0.386, 4.779, 16.716], [3.61, 1.457, 14.362], [6.97, 0.954, 15.12], [1.812, 4.614, 18.56], [7.91, 8.945, 14.703], [7.41, 3.37, 14.513], [0.06, 8.466, 16.084], [1.646, 4.049, 14.256], [3.282, 9.84, 14.948]]}, "structure_after_r2SCAN": {"cell_angstrom": [10.5, 10.5, 28.0], "elements": "O O O Si O O Si Si O O O O O O Si O O Si Si O O O Si O O Si Si Si Si O O O Si Si O O O O O O O O O Si O Si O O O O O O Si Si Si O Si O Si O Si O O Si O Si Si O O O O O O O Hf O O O Hf O O O Hf O O O O Hf Hf Hf O Hf Hf Hf O Hf Hf O Hf O Hf Hf O O O Hf Hf O O O O O Hf O O O Hf O O O Hf Hf O Hf O Hf Hf O O O O O O O O O Hf O O O O O O O O Pm O O O O Pm Pm O Pm", "tags": "0010101110110011100001100000111101010111100011001100110001111111000011002121222112111212221121211121112122122111121222122221211111122211222212121111111111", "positions_angstrom": [[1.993, 1.491, 8.887], [4.124, 2.274, 7.49], [5.223, 3.782, 14.184], [9.264, 4.665, 5.965], [5.101, 8.451, 9.936], [5.684, 2.677, 5.458], [4.602, 9.93, 9.536], [3.773, 4.609, 10.661], [8.797, 2.514, 9.231], [8.797, 4.752, 7.52], [0.672, 1.917, 12.78], [0.665, 5.76, 9.727], [2.145, 7.383, 7.95], [10.11, 0.345, 8.642], [6.643, 3.944, 11.314], [1.226, 9.945, 12.143], [2.326, 4.383, 11.283], [0.971, 0.713, 7.879], [4.201, 2.12, 5.884], [4.209, 0.537, 5.522], [8.827, 8.846, 5.975], [3.816, 3.537, 9.492], [8.596, 0.827, 8.954], [0.707, 1.694, 6.596], [6.186, 9.282, 5.954], [2.077, 8.446, 6.717], [9.853, 7.606, 6.285], [4.667, 9.713, 6.343], [6.807, 0.735, 11.262], [6.844, -0.174, 12.588], [7.265, 4.75, 12.538], [7.036, 4.423, 9.75], [0.854, 7.152, 8.914], [0.95, 5.224, 11.244], [7.365, 2.613, 7.589], [3.552, 5.917, 13.248], [4.688, 10.034, 7.931], [3.077, 10.006, 10.126], [3.135, 8.081, 11.803], [1.014, 8.326, 10.053], [6.908, 2.344, 11.638], [10.065, 7.369, 7.911], [2.804, 2.816, 5.311], [7.881, 3.848, 8.507], [5.478, 0.536, 10.331], [0.448, 3.426, 13.334], [1.689, 9.894, 7.322], [1.978, 3.761, 7.588], [1.109, 6.514, 12.214], [3.909, 6.151, 10.181], [3.549, 8.567, 6.042], [7.71, 10.076, 7.978], [7.898, 10.159, 13.875], [2.413, 6.969, 13.038], [2.926, 2.761, 8.457], [8.186, 3.61, 5.292], [1.425, 3.113, 6.203], [1.116, 0.093, 14.715], [0.452, 0.404, 13.285], [8.094, 0.319, 10.393], [4.603, 7.372, 11.0], [9.772, 3.676, 14.389], [9.334, 0.217, 13.302], [2.014, 9.17, 10.991], [9.304, 6.249, 5.549], [7.235, 2.443, 5.967], [7.643, 9.903, 6.368], [7.726, 0.898, 5.676], [10.436, 4.228, 11.959], [5.703, 6.988, 12.029], [0.268, 4.088, 5.632], [0.856, 7.983, 5.734], [8.81, 4.376, 22.292], [9.615, 7.891, 18.666], [2.266, 2.623, 21.916], [9.894, 9.89, 16.655], [8.808, 0.877, 22.288], [0.794, 9.624, 20.531], [10.181, 7.873, 20.818], [4.845, 0.887, 18.653], [7.47, 4.312, 18.472], [0.792, 2.625, 20.529], [7.146, 7.528, 15.839], [10.045, 0.848, 18.72], [9.944, 4.456, 18.52], [3.517, 9.631, 20.333], [4.157, 7.851, 18.56], [2.266, 9.624, 21.919], [2.267, 6.123, 21.912], [7.517, 6.124, 21.92], [2.243, 0.899, 18.444], [6.018, 4.521, 17.017], [4.932, 7.876, 20.815], [3.396, 2.598, 18.193], [3.561, 7.876, 22.285], [8.719, 9.728, 18.236], [8.623, 6.051, 18.263], [4.688, 10.085, 16.481], [7.513, 2.623, 21.917], [1.656, 6.467, 17.04], [8.668, 2.674, 18.188], [5.549, 5.788, 13.712], [1.118, 0.875, 22.345], [4.754, 4.322, 18.686], [3.561, 4.373, 22.283], [10.18, 0.874, 20.817], [0.834, 0.818, 16.963], [6.369, 7.878, 22.345], [6.042, 2.623, 20.527], [6.751, 6.502, 17.581], [10.036, 2.386, 16.738], [4.76, 2.545, 16.582], [6.212, 0.874, 16.836], [3.519, 6.126, 20.329], [2.2, 2.387, 16.355], [6.045, 6.126, 20.53], [4.928, 0.873, 20.817], [1.12, 4.377, 22.342], [6.936, 5.385, 15.216], [8.768, 9.624, 20.334], [7.516, 9.624, 21.917], [10.178, 4.374, 20.818], [8.811, 7.874, 22.29], [3.57, 2.871, 14.804], [1.12, 7.871, 22.343], [3.31, 5.978, 18.057], [3.579, 9.748, 18.175], [2.138, 9.453, 16.781], [1.981, 7.886, 14.236], [5.479, 7.56, 14.75], [7.166, 9.238, 17.04], [8.767, 6.124, 20.334], [0.795, 6.124, 20.523], [6.368, 4.374, 22.342], [7.53, 0.957, 18.318], [4.258, 5.394, 16.405], [4.932, 4.374, 20.813], [6.366, 0.874, 22.343], [3.514, 2.62, 20.33], [3.559, 0.876, 22.293], [7.243, 2.812, 16.532], [8.764, 2.628, 20.333], [9.142, 6.566, 16.342], [6.047, 9.625, 20.524], [5.052, 4.215, 11.526], [0.755, 4.327, 16.49], [3.762, 1.203, 13.958], [7.244, 0.728, 14.936], [2.226, 4.209, 18.262], [8.131, 8.675, 14.421], [7.594, 3.139, 14.297], [0.42, 8.014, 15.986], [1.815, 3.877, 14.114], [3.444, 9.659, 14.741]]}, "notes_on_the_results": {"known_limit": "Where our DFT code holds a lanthanide's 4f shell in the core, it uses pslibrary's PAW files with an added f projector. That projector was set by agreement with VASP, so a repeat in VASP isn't wholly independent. "}, "run_times": ["melt and quench of 2 cells with the learned potential PET-MAD, 64 runs (154 atoms): 2,827 to 5,290 s each on 4 vCPUs (AMD EPYC).", "r²SCAN relaxation in our DFT code, 128 runs (154 atoms): 116 to 854 s each on 16 vCPUs (AMD EPYC, Intel Xeon).", "HSE06 single point in our DFT code, 4 runs (154 atoms): 492 to 603 s each on 16 vCPUs (AMD EPYC)."]}